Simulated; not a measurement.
{"formula": "MnPO4", "space_group": "C2/c", "property": "relaxed structure and formation energy", "method": {"name": "r²SCAN+U (U = 1.7 eV on Mn)", "program": "dft", "known_error": "On oxides and halides with a U in our tests, it missed measured formation enthalpies by 0.03 eV per atom and volumes by 1% on average. Its competing phases and elements may have used any of our builds. Put on one zero, their energies agreed within 0.13 meV per atom in nine of ten, but about one magnetic run in fifty ended in another state."}, "notes": ["A learned potential took the relaxation's first steps, and DFT finished it. No distortion of lower symmetry was looked for, except any that an order of spins or orbitals brings, so the crystal may be unstable against one.", "The hull is built from a list of measured and predicted phases of these elements, in the same method. Most of those were relaxed by a learned potential and then loosely by DFT, which in a few left the potential's cell as it was.", "The energies of the metals with a U, and of O₂, F₂ and Cl₂, each have a shift that is fitted to measured formation enthalpies.", "A label such as Mn1 counts that element's sites, in the structure's order.", "The formation energy is relative to Mn's fitted energy, black P (measured enthalpies usually start from red P or else from white P, which lies higher) and O₂'s fitted energy.", "The relaxed crystal is itself among the listed phases, one from the Materials Project.", "Its gap is called direct or indirect in the zone of the magnetic cell, which is twice as large as the crystal's primitive cell and folds its bands.", "In our tests on oxides, the gap in r²SCAN with a U missed measured ones by 0.5 eV on average, and was about as often too wide as too narrow.", "r²SCAN+U can choose the wrong magnetic order, or give one to a crystal that really has none."], "caution": "Some of these results are doubtful; see the notes after them.", "values": {"formation_energy_eV_per_atom": -2.303, "energy_above_hull_meV_per_atom": 37, "band_gap_eV": 1.84, "gap_is_direct": true, "least_direct_gap_eV": 1.84, "density_g_per_cm3": 3.58, "volume_Å3_per_atom": 11.6, "magnetic_order": "antiferromagnetic", "kind_of_order_is_decided_in_this_method": true, "net_moment_μB_per_formula_unit": 0.0, "dimensions_of_bonding": 3, "is_polar": false, "nearest_neighbours_Å": {"P–O": 1.52, "Mn–O": 1.87}, "neighbours": {"Mn1": "6 O (2 at 1.91, 2 at 1.97 and 2 at 2.36 Å)", "Mn2": "6 O (4 at 1.87 to 1.97 and 2 at 2.26 to 2.31 Å) [MnO₆ octahedron, uneven bonds, angles 76 to 117°]", "P1 and P2": "4 O at 1.52 to 1.56 Å", "O1, O4 and O6": "1 P at 1.56 Å and 2 Mn (1 at 1.95 to 1.97 and 1 at 2.26 to 2.36 Å)", "O2, O3 and O5": "1 P at 1.52 to 1.53 Å and 1 Mn at 1.87 to 1.91 Å (P–O–Mn 127 to 143°)"}, "shortest_distances_of_other_pairs_Å": {"Mn–Mn": 3.11}, "lowest_mixture_of_other_formulas": [{"formula": "Mn7(P2O7)4", "space_group": "C222_1", "share_of_atoms": 0.597, "formation_energy_eV_per_atom": -2.424, "structure_is_from": "the Materials Project"}, {"formula": "MnP2O7", "space_group": "P-1", "share_of_atoms": 0.278, "formation_energy_eV_per_atom": -2.249, "structure_is_from": "the Materials Project"}, {"formula": "MnO2", "space_group": "P4_2/mnm", "share_of_atoms": 0.125, "formation_energy_eV_per_atom": -1.836, "structure_is_from": "the Materials Project"}], "energy_above_that_mixture_meV_per_atom": -1}, "measured": ["Measured on MnPO4 (purpurite, Pnma): density 3.4 g/cm³."], "structure": {"cell": {"a": 11.783, "b": 11.862, "c": 6.796, "beta": 118.4}, "sites": [["Mn", "4e", 0, 0.2248, 0.25], ["Mn", "8f", 0.2208, 0.3416, 0.1339], ["P", "4e", 0, 0.7973, 0.25], ["P", "8f", 0.2314, 0.3868, 0.6144], ["O", "8f", 0.0462, 0.2779, 0.9617], ["O", "8f", 0.1048, 0.1245, 0.7551], ["O", "8f", 0.1294, 0.1103, 0.3471], ["O", "8f", 0.1448, 0.3316, 0.3825], ["O", "8f", 0.1789, 0.4964, 0.1138], ["O", "8f", 0.2238, 0.3151, 0.7996]], "relaxed_in": "r²SCAN+U (U = 1.7 eV on Mn)", "before_relaxation": {"source": "a calculated one from the Materials Project", "space_group": "C2/c", "cell": {"a": 11.993, "b": 12.034, "c": 6.885, "beta": 118.53}, "sites": [["Mn", "4e", 0, 0.2268, 0.25], ["Mn", "8f", 0.2225, 0.3416, 0.1367], ["P", "4e", 0, 0.793, 0.25], ["P", "8f", 0.234, 0.3868, 0.6205], ["O", "8f", 0.0473, 0.2818, 0.9611], ["O", "8f", 0.1011, 0.1286, 0.747], ["O", "8f", 0.127, 0.1095, 0.3348], ["O", "8f", 0.1491, 0.3314, 0.3896], ["O", "8f", 0.1822, 0.4972, 0.1175], ["O", "8f", 0.2249, 0.3166, 0.8046]]}}, "notes_on_the_results": {"notes": ["Through its 6 O, each Mn shares edges with 2 Mn, and corners with 6 P. Through its 4 O, each P shares corners with 6 Mn.", "The crystal lies 37 meV per atom above another structure of this formula, one built by analogy with a form of MnAsO₄, in space group P2_1/c. That structure has a formation energy of −2.340 eV per atom and 11.3 Å³ per atom, and is listed with 24 atoms in its primitive cell. On its own mesh of k-points, that structure's gap is 1.2 eV in r²SCAN+U (a full calculation may find another magnetic order, and a gap that differs by about 1 eV).", "Occupations of the d shells' natural orbitals, out of 1 for each spin, with U = 1.7 eV on Mn: Mn1, majority 1.00, 0.99 × 2, 0.98, 0.44 and minority 0.23, 0.11, 0.08, 0.06 × 2; Mn2, majority 1.00, 0.99 × 2, 0.98, 0.42 and minority 0.24, 0.12, 0.09, 0.07, 0.06.", "The electrons with a U may settle in several states, and this is the lowest that a search found in this cell."]}, "run_times": {"relaxation_and_ground_state": ["The learned potential PET-OMat, first guess at the structure, which DFT may not use (36 atoms): 13 s on 4 vCPUs (Intel Xeon).", "r²SCAN+U single point, 29 runs (spin-polarised): from 7 s (36 atoms, 24 k-points, light settings) to 4.6 min (72 atoms, 48 k-points) on 16 vCPUs, summing to 17 min.", "r²SCAN+U search for the lowest filling of the orbitals (36 atoms, 12 k-points, spin-polarised, light settings): 1.9 min on 4 vCPUs (Intel Xeon).", "r²SCAN+U search for the lowest filling of the orbitals (72 atoms, 6 k-points, spin-polarised, light settings): 26 s on 16 vCPUs (Intel Xeon).", "r²SCAN+U relaxation, 3 runs (spin-polarised): from 26 s (36 atoms, 24 k-points, 6 steps) to 2.0 min (72 atoms, 18 k-points, 5 steps) on 16 vCPUs (Intel Xeon), summing to 3.4 min.", "r²SCAN+U single point with band energies, 2 runs (72 atoms, 48 k-points, spin-polarised): 3.5 min (bands at 7 k-points) and 4.9 min (bands at 94 k-points) on 16 vCPUs (Intel Xeon).", "Together these used 7.8 vCPU-hours."]}}